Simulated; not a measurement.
{"formula": "AcPdPtO6", "space_group": "P-31c", "property": "plasma frequency and Fermi velocity", "method": {"name": "r²SCAN", "program": "The DFT code and BoltzTraP2 26.3.1", "known_error": "In our tests on 28 metals, its plasma frequencies missed the measured ones by 13% in the median and were mostly too high, most of all in the magnets Fe and FeSn, at 1.7 and 2.6 times the measured."}, "notes": ["BoltzTraP2 interpolated the bands from 293 irreducible k-points. The sums over the Fermi surface are at 300 K, without spin–orbit coupling. The plasma frequency is Drude's, unscreened. All electrons are taken to have one mean free path λ, which isn't calculated. Correlations that make electrons heavier are left out.", "These are the figures of the magnetic order that is given, and can change much with that order.", "The remaining notes are on the crystal's structure and ground state.", "Without a U, r²SCAN can turn an insulating oxide or halide with moments into a metal.", "r²SCAN can give a metal moments that are too large, or that the real one lacks, and can choose the wrong order."], "caution": "The crystal's structure or ground state is in some doubt; see the notes after the results.", "values": {"plasma_frequency_eV": 1.22, "rms_fermi_velocity_1e5_m_per_s": 1.17, "resistivity_times_mean_free_path_1e-16_ohm_m2": 41.7, "lowest_plasma_frequency_eV": 1.19, "highest_plasma_frequency_eV": 1.27, "resistivity_times_mean_free_path_along_best_axis_1e-16_ohm_m2": 37.9, "resistivity_times_mean_free_path_along_worst_axis_1e-16_ohm_m2": 43.9, "spin_polarisation_of_current_percent": -68}, "structure": {"cell": {"a": 5.237, "c": 10.721}, "sites": [["Pd", "2c", "1/3", "2/3", 0.25], ["Pt", "2d", "2/3", "1/3", 0.25], ["Ac", "2b", 0, 0, 0], ["O", "12i", 0.0014, 0.3705, 0.6479]], "relaxed_in": "r²SCAN", "starting_structure": "a calculated one from the Alexandria database"}, "ground_state": {"method": "r²SCAN", "program": "dft", "energy_above_hull_meV_per_atom": 76, "magnetic_order": "ferromagnetic", "kind_of_order_is_decided_in_this_method": false}, "notes_on_the_results": {"notes": ["The plasma frequency is 1.19 eV in the ab plane and 1.27 along c, with a root mean square of 1.22.", "The resistivity times λ is 43.9 × 10⁻¹⁶ Ω m² in the ab plane and 37.9 along c, with a harmonic mean of 41.7.", "The mean plasma frequency is 0.48 eV for the majority spin and 1.12 eV for the minority spin, which add in squares. In these sums the two spins have 0.06 and 0.52 states per eV and atom, with root-mean-square velocities of 1.48 and 1.13 × 10⁵ m/s. With one relaxation time, the current's spin polarisation is 68%, in favour of the minority spin.", "The remaining notes are on the crystal's structure and ground state.", "The magnetic order is undecided, since the lowest states are too close to rank with confidence.", "Spin–orbit coupling takes the ground state's largest spin moment from 0.23 to 0.13 μB."]}, "run_times": {"this_property": ["r²SCAN single point with band energies, 5 runs (18 atoms, 600 k-points, spin-polarised): from 82 s (bands at 50 k-points) to 2.5 min (bands at 320 k-points) on 16 vCPUs (Intel Xeon), summing to 9.6 min.", "BoltzTraP2, band interpolation and Boltzmann transport, 3 runs (18 atoms): from 4 s (11 bands, 50 irreducible k-points) to 5 s (12 bands, 112 irreducible k-points) on 4 vCPUs (AMD EPYC), summing to 13 s.", "Together these used 2.6 vCPU-hours."]}}